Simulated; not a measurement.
{"formula": "Nb6MoRh", "space_group": "I4/mmm", "property": "orbital make-up of the electronic states", "method": {"name": "r²SCAN, with Löwdin's projections of the states", "program": "our DFT code", "known_error": "In our tests on 61 crystals, our DFT code and VASP agreed within 0.05 eV on a centre and 1 point on a share nine times in ten, but another choice of orbitals often changes a share by 10 to 60% of itself, and typically moves a centre by 0.1 eV, or by 0.3 for an early metal's d and 0.7 for a metal's p."}, "notes": ["Our DFT code projects the states on free atoms' orbitals, made orthogonal by Löwdin's method, and our own script averages over energy, so counts and shares are approximate.", "A shell's centre is the mean energy of the middle 80% of its filled states, over all its element's atoms, and its marks are the means around their 10% and 90% points. Its count includes its share of the bonds, so a formally empty shell has one too.", "Energies are from the Fermi level, and states are counted down to −12 eV, or −17 for Nb 4d and Mo 4d. A shell may have gaps between its marks, so its centre is a mean and needn't be a level. Weight in a distant band can pull a mark far out, and the centre too.", "Densities of states are of both spins, and are converged to about 5%, except beside narrow peaks and in dips. Those at the Fermi level are averaged over about 0.1 eV, so beside a steep edge they take in its tail.", "The rest of the states lies in shells that aren't named, such as most elements' outer s, or in no orbital, as between the atoms. Most metals' empty p shells aren't projected on, so their neighbours' counts and shares take in part of that weight."], "values": {"filled_shells": {"Nb 4d": {"electrons_per_atom": 4.2, "centre_eV": -2.09, "lower_mark_eV": -4.0, "upper_mark_eV": -0.6}, "Mo 4d": {"electrons_per_atom": 5.3, "centre_eV": -2.12, "lower_mark_eV": -4.1, "upper_mark_eV": -0.7}, "Rh 4d": {"electrons_per_atom": 8.1, "centre_eV": -3.44, "lower_mark_eV": -4.4, "upper_mark_eV": -1.5}}, "states_at_the_fermi_level_per_eV_per_atom": 0.63, "mean_states_per_eV_per_atom_in_ranges_from_the_fermi_level": {"−1.5 to 0 eV": 1.12, "−0.3 to 0 eV": 0.65, "0 to 0.3 eV": 0.73, "0 to 1.5 eV": 0.79}, "shares_at_the_fermi_level_percent": {"Nb 4d": 65, "Mo 4d": 11, "Rh 4d": 9, "the rest": 15}, "states_at_the_fermi_level_per_eV_per_atom_of_its_element": {"Nb 4d": 0.54, "Mo 4d": 0.56, "Rh 4d": 0.45}}, "structure": {"cell": {"a": 4.577, "c": 13.074}, "sites": [["Nb", "4e", 0, 0, 0.248], ["Nb", "8g", 0, 0.5, 0.1226], ["Mo", "2a", 0, 0, 0], ["Rh", "2b", 0, 0, 0.5]], "relaxed_in": "r²SCAN", "starting_structure": "a calculated one from the Alexandria database"}, "ground_state": {"method": "r²SCAN", "program": "our DFT code", "energy_above_hull_meV_per_atom": 26, "magnetic_order": "none"}, "notes_on_the_results": {"notes": ["Within 1.5 eV of the Fermi level the density of states, per eV and atom and averaged over about 0.1 eV, is highest (1.51) at −1.05 eV. Within 1.5 eV of the Fermi level it is lowest (0.62) at −0.05 eV."]}, "run_times": {"this_property": ["Our DFT code, r²SCAN single point with density of states (8 atoms, 8×8×8 k-mesh, 15×15×15 k-mesh for the density of states): 15 s on 16 vCPUs (AMD EPYC)."]}}